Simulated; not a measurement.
{"formula": "NpAuGa", "space_group": "P6_3/mmc", "property": "orbital make-up of the electronic states", "method": {"name": "r²SCAN, with Löwdin's projections of the states", "program": "our DFT code", "known_error": "In our tests on 61 crystals, our DFT code and VASP agreed within 0.05 eV on a centre and 1 point on a share nine times in ten, but another choice of orbitals often changes a share by 10 to 60% of itself, and typically moves a centre by 0.1 eV, or by 0.3 for an early metal's d and 0.7 for a metal's p."}, "notes": ["Our DFT code projects the states on free atoms' orbitals, made orthogonal by Löwdin's method, and our own script averages over energy, so counts and shares are approximate.", "A shell's centre is the mean energy of the middle 80% of its filled states, over all its element's atoms, and its marks are the means around their 10% and 90% points. Its count includes its share of the bonds, so a formally empty shell has one too.", "Energies are from the Fermi level, and states are counted down to −12 eV, or −17 for Np 6d, Ga 4s and Ga 4p. A shell may have gaps between its marks, so its centre is a mean and needn't be a level. Weight in a distant band can pull a mark far out, and the centre too.", "In reality the 5f states of Np are much changed by spin–orbit coupling and by correlation, which are left out, so their figures are only a rough guide.", "Densities of states are of both spins, and are converged to about 5%, except beside narrow peaks and in dips. Those at the Fermi level are averaged over about 0.1 eV, so beside a steep edge they take in its tail.", "The rest of the states lies in shells that aren't named, such as most elements' outer s, or in no orbital, as between the atoms. Most metals' empty p shells aren't projected on, so their neighbours' counts and shares take in part of that weight.", "The d shell of Np is wide enough to take in part of the neighbours' states, so its weight in the filled states and at the Fermi level can be too high.", "These states are calculated without spin–orbit coupling, which would split Au 5d.", "The remaining notes are on the crystal's structure and ground state.", "A partly filled 5f shell has several states in r²SCAN, and a calculation can end in one that is up to 0.1 eV per atom above the lowest, with another gap and another ranking of the magnetic orders. In our tests, r²SCAN's volumes for metals with moments on uranium, plutonium or americium ran from 6% too small to 15% too large.", "The ground state's moments on neptunium are the spins alone, without the orbital moments that spin–orbit coupling brings. The real moments on neptunium, and their order, may be quite different, and in many such metals they vanish.", "DFT can miss strong correlation in the 5f bands of neptunium, so the real states at the Fermi level may be quite different.", "r²SCAN can give a metal moments that are too large, or that the real one lacks, and can choose the wrong order."], "caution": "The crystal's structure or ground state is in some doubt; see the notes after the results.", "structure": {"cell": {"a": 4.548, "c": 7.304}, "sites": [["Np", "2a", 0, 0, 0], ["Au", "2c", "1/3", "2/3", 0.25], ["Ga", "2d", "1/3", "2/3", 0.75]], "relaxed_in": "r²SCAN", "starting_structure": "a calculated one from the Open Quantum Materials Database"}, "values": {"filled_shells": {"Np 6d": {"electrons_per_atom": 2.3, "centre_eV": -3.03, "lower_mark_eV": -7.1, "upper_mark_eV": -0.4}, "Np 5f": {"electrons_per_atom": 4.2, "centre_eV": -1.0, "lower_mark_eV": -1.8, "upper_mark_eV": -0.5}, "Au 5d": {"electrons_per_atom": 9.4, "centre_eV": -5.26, "lower_mark_eV": -6.1, "upper_mark_eV": -4.2}, "Ga 4s": {"electrons_per_atom": 1.2, "centre_eV": -6.53, "lower_mark_eV": -8.3, "upper_mark_eV": -2.6}, "Ga 4p": {"electrons_per_atom": 2.3, "centre_eV": -2.48, "lower_mark_eV": -5.8, "upper_mark_eV": -0.4}}, "states_at_the_fermi_level_per_eV_per_atom": 0.72, "mean_states_per_eV_per_atom_in_ranges_from_the_fermi_level": {"−1.5 to 0 eV": 1.33, "−0.3 to 0 eV": 0.68, "0 to 0.3 eV": 0.74, "0 to 1.5 eV": 1.15}, "shares_at_the_fermi_level_percent": {"Np 6d": 35, "Ga 4p": 29, "Np 5f": 23, "Au 5d": 7, "Ga 4s": 1, "the rest": 6}, "states_at_the_fermi_level_per_eV_per_atom_of_its_element": {"Np 6d": 0.76, "Np 5f": 0.5, "Au 5d": 0.14, "Ga 4s": 0.029, "Ga 4p": 0.62}}, "ground_state": {"method": "r²SCAN", "program": "our DFT code", "energy_above_hull_meV_per_atom": 25, "magnetic_order": "antiferromagnetic"}, "notes_on_the_results": {"notes": ["Within 1.5 eV of the Fermi level the density of states, per eV and atom and averaged over about 0.1 eV, is highest (2.58) at −0.85 eV. It stays above half of that from −1.08 to −0.63 eV. Within 1.5 eV of the Fermi level it is lowest (0.44) at +0.55 eV.", "The remaining notes are on the crystal's structure and ground state.", "The crystal's relaxation moved far from the starting structure.", "In its magnetic order, a distortion shifts atoms by up to 0.02 Å, which is averaged out in the structure that is given."]}, "run_times": {"this_property": ["Our DFT code, r²SCAN single point with density of states (12 atoms, 200 k-points, 1,215-point k-mesh for the density of states, spin-polarised): 66 s on 16 vCPUs (Intel Xeon)."]}}